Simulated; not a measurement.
{"step": "Ta(NH2)Cl5* + H* → Ta(NH2)Cl4* + HCl*", "face": "ε-TaN(10-11)", "about": "Part of a network of reactions for the thermal atomic layer deposition of TaN on itself. The slab was cut from the crystal at rev-vdW-DF2's lattice (a = 5.210, c = 2.913 Å), and is 9.2 Å thick, with its lowest 58% of atoms held and N outermost. In rev-vdW-DF2 it had the lowest surface energy of 12 endings with the film's own formula, of 4 low-index faces that aren't polar, each in its smallest cell. In rev-vdW-DF2's tests of this slab with Cl, CO and an adatom, a finer k-mesh than the energies' moved an energy of adsorption by up to 0.02 eV (0.7%), a wider cell (where the site was the same) by 0.006 eV (0.3%), and more held layers by 0.03 eV (1.1%), where the percentages are of those energies' mean size. Vibrations are taken on a rigid slab, so by the reduced mass the stretch of a bond to one of its N, other than H's, can be a quarter or more too low. The film is taken to be this form of the crystal, though it may grow in another, or be amorphous.", "method": "Plane-wave PAW DFT in our DFT code. rev-vdW-DF2 made the structures and vibrations, from starts that learned potentials proposed, and r²SCAN+rVV10, optB88-vdW and RPBE are single points on those structures. optB88-vdW is close kin to rev-vdW-DF2, so their agreement shows little, and RPBE has no dispersion, so it binds large fragments too weakly. A star marks what is adsorbed. Each fragment is alone in its cell on a clean face, where a film that grows is crowded and rough. Energies are electronic, with no zero-point energy unless they say so. The slab is Ta48N48, with its lowest 56 atoms held, in a cell of 1.12 nm² by 27.5 Å, with a dipole correction. Its k-mesh is 2×2 shifted for structures and 3×3 shifted for energies, which are extrapolated from a Gaussian smearing of 0.2 eV. Each energy had a search for lower electronic states. rev-vdW-DF2's also tested for a magnet, and the other methods have spin only where it found one. Wavenumbers are with the slab held still, so by the reduced mass the stretch of a bond to one of its atoms is too low, by up to about half where that atom is much the lighter. Reactants and products are each at their lowest found, and apart, from runs that aren't among those timed here. Atoms count as bonded within 1.22 times the sum of their covalent radii plus 0.1 Å, and hollows of different stacking aren't told apart.", "search": "The learned potential PET-MAD began 36 scans and 80 guesses with the bonds half made, and refined the lowest. Another learned potential climbed from 32 copies of the lowest tops. DFT tried 1 of the lowest paths, and a lower one may exist. Moves between sites and conformers are taken to be faster than the step. One calculator jumped between all these structures, which is the likely cause of any warning on its trajectory's energy.", "known_errors": ["Against 15 barriers of small molecules on Ru, Rh, Ir and NiAl, derived from measurements (three are those of functionals that match molecular beams, one of them RPBE), the mean absolute error was 0.41 eV (46% of the mean size) in rev-vdW-DF2, 0.50 (55%) in r²SCAN+rVV10, 0.35 (39%) in optB88-vdW and 0.16 (18%) in RPBE. On average rev-vdW-DF2 put the 7 from the gas 0.56 eV (77%) too low, the 5 splittings on the surface 0.29 eV (31%) too low and the 3 recombinations 0.28 eV (22%) too high. In rev-vdW-DF2, 29 differences between them of over 0.2 eV (0.87 on average) were 58% off, and 86% had the right sign. So rev-vdW-DF2 missed our pass mark (0.2 eV and 25%, with differences under 50% off and 85% right in sign). RPBE met it. Trends between faces are barely tested. No measured case had a halogen, a precursor or a large ligand, or was on Mo or a silicide.", "In all 26 whole reactions that were checked against tabulated enthalpies (of metal halides, carbonyls and RuO₄), all four methods put the way from the gaseous precursor to the film too far uphill, by a mean 1.6 to 1.9 eV a molecule (47% to 57% of the mean size). Their spread doesn't show this error, and how it's shared among the steps is unknown.", "A random 162 steps were searched again on PET-MAD alone, about three times as hard and from another seed. In rev-vdW-DF2 its top was over 0.1 eV lower (about 14% of a typical barrier) in 24, and that much higher in 11. Only 10 of the lower ones were converged saddles that lead to the products, and those were at most 0.5 eV lower.", "As a test of the program alone, VASP made r²SCAN+rVV10 single points on the same structures for 1099 steps of smaller fragments without spin. Its barriers differed from our DFT code's by a mean 0.004 eV (0.6% of their mean size), and by at most 0.03."], "outcome": "On the lowest proposed path DFT couldn't converge this step's saddle, so the barrier is only an estimate, which may be too high or too low. The top is no stationary point: DFT relaxed it with its reacting coordinates held where PET-MAD's path was highest, and with springs on any other bond within the adsorbate that was about to part. Its distances from the slab were held too, as a first relaxation slid away from that point or was otherwise unsound. ", "in_rev-vdW-DF2": {"apart": {"Ta(NH2)Cl5*": "Ta to 1 Ta; Cl to 2 Ta; Cl to 1 Ta; N to 1 Ta", "H*": "H to 2 Ta", "Ta(NH2)Cl4*": "Ta to 2 N and 3 Ta; Cl to 1 Ta (×3); N to 2 Ta"}, "at_the_top": {"bonds_to_the_slab_Å": {"Ta1–Ta(s)": [3.21], "Cl3–Ta(s)": [2.55, 2.9], "Cl4–Ta(s)": [2.97, 2.98], "N7–Ta(s)": [2.28]}, "own_bonds_Å": {"Ta1–Cl2": 2.32, "Ta1–Cl3": 2.56, "Ta1–Cl5": 2.36, "Ta1–Cl6": 2.29, "Ta1–N7": 2.11, "Cl4–H10": 1.34}, "bader_charge_e": -0.83, "bader_charges_e": {"Ta1": 2.04, "Cl2": -0.54, "Cl3": -0.67, "Cl4": -0.41, "Cl5": -0.56, "Cl6": -0.52, "N7": -1.24}, "work_function_eV": {"clean": 4.28, "with_it": 4.96}, "d_band_centre_of_the_bonded_atoms_when_clean_eV": 0.92, "largest_move_of_a_slab_atom_Å": 0.18, "wavenumbers_cm-1": "97i 42i 19 40 44 65 70 80 119 123 133 147 184 195 217 237 311 351 365 372 396 468 508 565 830 943 1464 2054 3005 3344", "structure_Å": "Ta1 0.00 0.00 2.49; Cl2 2.22 -0.07 3.15; Cl3 0.75 -2.14 1.30; Cl4 2.74 3.31 1.53; Cl5 -0.27 1.61 4.20; Cl6 -1.71 -1.37 3.16; N7 -1.10 1.45 1.42; H8 -1.39 2.22 2.04; H9 -2.00 0.97 1.19; H10 3.77 2.97 0.75; Ta(s) 1.22 -0.35 -0.45; Ta(s) -0.97 -2.98 -0.87; Ta(s) 2.51 2.21 -1.22; Ta(s) 1.31 4.90 -0.56; Ta(s) -0.90 2.20 -0.72"}}, "notes": ["HCl* has no energy, as it relaxed to Cl* + H*."], "doubts": ["Some of these results are doubtful; see the notes after them."], "notes_on_the_results": {"doubts": ["Ta(NH2)Cl4* is 0.27 eV higher in rev-vdW-DF2 in the lowest pose found with no bond past the usual limit."]}, "run_times": ["a search for a fragment's poses with the learned potential PET-MAD (105 atoms): 938 s on 16 vCPUs (AMD EPYC).", "a search for a step's saddles with the learned potential PET-MAD (106 atoms): 4,135 s on 16 vCPUs (Intel Xeon).", "rev-vdW-DF2 search for a saddle and its ends in our DFT code, with the learned potential PET-MAD choosing the steps, 2 runs (106 atoms): 2,150 to 7,602 s each on 16 vCPUs (AMD EPYC, Intel Xeon).", "rev-vdW-DF2 relaxation of a slab in our DFT code (96 atoms): 72 s on 16 vCPUs (AMD EPYC).", "rev-vdW-DF2 single point on a slab in our DFT code, with a search for lower electronic states, 3 runs (96 to 106 atoms): 88 to 891 s each on 16 vCPUs (AMD EPYC, Intel Xeon).", "r²SCAN+rVV10 single point on a slab in our DFT code, with a search for lower electronic states, 2 runs (96 to 106 atoms): 280 to 454 s each on 16 vCPUs (AMD EPYC, Intel Xeon).", "optB88-vdW single point on a slab in our DFT code, with a search for lower electronic states, 2 runs (96 to 106 atoms): 114 to 127 s each on 16 vCPUs (AMD EPYC, Intel Xeon).", "RPBE single point on a slab in our DFT code, with a search for lower electronic states, 2 runs (96 to 106 atoms): 103 to 304 s each on 16 vCPUs (Intel Xeon).", "searches for saddles and their ends with a learned potential, and not DFT (106 atoms): 56 s on one shared H100.", "rev-vdW-DF2 relaxation of a held top in our DFT code, with the learned potential PET-MAD choosing the steps (106 atoms): 474 s on 16 vCPUs (Intel Xeon).", "rev-vdW-DF2 force constants of an adsorbate by finite differences in our DFT code, 2 runs (106 atoms): 1,260 to 1,263 s each on 16 vCPUs (AMD EPYC, Intel Xeon)."]}